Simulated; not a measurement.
{"formula": "MnV2S4", "space_group": "C2/m", "property": "magnetic ordering temperature, exchange couplings and magnons", "method": {"name": "r²SCAN linear response, with a classical Monte Carlo", "program": "The DFT code and UppASD 6.0.2"}, "notes": ["These values belong to the calculated collinear order, which may well not be the real one, and another order would have others.", "The spins are turned slightly, with all the electrons free to relax, and the energy is mapped on E = −Σ J e·e over pairs of unit vectors, so a positive J favours parallel spins.", "The model leaves out anisotropy, which can hold a collinear order against a small gain.", "The Curie–Weiss temperature is much rougher than an ordering temperature, and can have the wrong sign where couplings compete.", "A coupling's neighbours are the number of such pairs that an atom of its first site has, on average.", "The remaining notes are on the crystal's structure and ground state.", "r²SCAN can choose the wrong magnetic order, or give one to a crystal that really has none."], "caution": "Some of these results are doubtful; see the notes after them.", "values": {"curie_temperature_K": null, "mean_field_temperature_K": null, "curie_weiss_temperature_K": -106, "model_keeps_the_order": false, "magnon_bandwidth_meV": null, "mean_spins_with_what_they_induce_μB": {"Mn": 4.64, "V": 1.82}, "chief_couplings": [{"pair": "Mn–V", "distance_Å": 3.03, "neighbours": 2, "spins": "opposed", "J_meV": -18.0}, {"pair": "Mn–V", "distance_Å": 4.4, "neighbours": 4, "spins": "opposed", "J_meV": -7.1}, {"pair": "Mn–V", "distance_Å": 4.63, "neighbours": 4, "spins": "opposed", "J_meV": 4.1}, {"pair": "Mn–V", "distance_Å": 6.34, "neighbours": 2, "spins": "opposed", "J_meV": -5.5}, {"pair": "V–V", "distance_Å": 3.09, "neighbours": 2, "spins": "parallel", "J_meV": 61.8}, {"pair": "V–V", "distance_Å": 3.51, "neighbours": 2, "spins": "parallel", "J_meV": -0.47}, {"pair": "V–V", "distance_Å": 3.81, "neighbours": 2, "spins": "parallel", "J_meV": 3.0}, {"pair": "Mn–Mn", "distance_Å": 3.51, "neighbours": 2, "spins": "parallel", "J_meV": -10.1}]}, "structure": {"cell": {"a": 12.889, "b": 3.509, "c": 5.915, "beta": 114.91}, "sites": [["Mn", "2a", 0, 0, 0], ["V", "4i", 0.2572, 0, 0.2925], ["S", "4i", 0.1232, 0, 0.4636], ["S", "4i", 0.3583, 0, 0.0146]], "relaxed_in": "r²SCAN", "starting_structure": "a calculated one from the Alexandria database"}, "ground_state": {"method": "r²SCAN", "program": "dft", "energy_above_hull_meV_per_atom": 1, "magnetic_order": "ferrimagnetic"}, "notes_on_the_results": {"notes": ["In this calculation it is an insulator, with a gap of 0.28 eV. That is judged on a k-mesh, between whose points so narrow a gap may close.", "All of one atom's couplings add up to: Mn +15.4, V +158 meV. In such a sum each counts as positive where it favours this order. The model fades them out between 7 and 14 Å, and each sum is of the faded ones, though the chief couplings are given whole. In the model, parallel spins lie 34 meV per spin above this order, with the structure held.", "Cooled in UppASD, the model ends in a spiral or canted state, 1.4 meV per spin below this order. That gain is 2.6% of the cooled state's energy. In that state the Mn–Mn pairs at 3.51 Å that are parallel in this order have a mean cosine of +0.03, and the Mn–V pairs at 4.40 Å that are opposed in this order have a mean cosine of −0.70.", "In a classical Monte Carlo (UppASD) the cooled state orders at 203 K, against 539 K in mean field. Since that state isn't the collinear order that was calculated, neither of its temperatures is given as a value. In a ferrimagnet the Curie–Weiss temperature describes only the susceptibility far above the transition, and says little about the transition itself.", "The response is on a k-mesh of 240 points, with a smearing of 0.05 eV.", "With the same couplings, quantum spins that all had one S would have mean-field and Curie–Weiss temperatures (S + 1)/S times as large as these classical ones. But the model's moments differ in size, and if the real spins do too, no such factor holds.", "For Cr, Mn, Fe and Ni, r²SCAN's couplings are usually too strong (judging by Alaei et al., arXiv:2504.15764). Classical spins order too low, which partly hides that in the temperature.", "The remaining notes are on the crystal's structure and ground state.", "Calculated moments can open a gap as narrow as this crystal's in one that is really a metal, as r²SCAN's do in TaSe₂, though a real gap may also be wider."]}, "run_times": {"this_property": ["r²SCAN single point (7 atoms, 135 k-points, spin-polarised, light settings): 9 s on 4 vCPUs (AMD EPYC).", "r²SCAN single point with exchange couplings (7 atoms, 240 k-points, spin-polarised): 1.9 min on 16 vCPUs (Intel Xeon).", "UppASD, classical Heisenberg Monte Carlo temperature scan with the model's ground state (3 spins and 446 couplings per cell, supercells of some thousands of spins): 4.2 min on 2 vCPUs (AMD EPYC).", "Together these used 39 vCPU-minutes."]}}